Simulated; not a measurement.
{"formula": "Pa2AmO7", "space_group": "R-3m", "property": "magnetic ground state among collinear orders", "method": {"name": "r²SCAN", "program": "dft", "known_error": "On compounds of Ce, Yb and the actinides in our tests, it told rightly whether a magnet has a net moment or is an antiferromagnet in 29 of 41, and gave moments to 30 of 43 that have no magnetic order."}, "notes": ["The moments are spins alone, and a site's is that within a sphere whose radius is about 0.4 of its atom's shortest bond.", "A label such as O2 counts that element's sites, in the structure's order.", "The values with spin–orbit coupling rest on a further run, with no atom moved and the spins started along c. All the others leave it out.", "Nearly all the compounds of Am from which the hull is built are copies of like elements' compounds, so a missing competing phase is likelier than usual.", "Few compounds of Pa have been made, so a missing competing phase is likelier than usual.", "A partly filled 5f shell has several states in r²SCAN, and a calculation can end in one that is up to 0.1 eV per atom above the lowest, with another gap and another ranking of the magnetic orders. In our tests against measurement, r²SCAN bound trivalent americium too weakly, by about 0.8 eV for each Am atom, and tetravalent by 0.4. So it can make americium divalent where it really isn't.", "The moments on americium are the spins alone, without the orbital moment. In trivalent americium, the usual kind, the orbital moment cancels the spin, so americium may really have no moment.", "r²SCAN puts the filled 5f levels of americium too high and the empty ones too low, so the real gap may be much wider than r²SCAN's, as it was by 1.5 to 2 eV in our tests of three dioxides."], "caution": "Some of these results are doubtful; see the notes after them.", "values": {"magnetic_order": "antiferromagnetic", "kind_of_order_is_decided_in_this_method": false, "net_moment_μB_per_formula_unit": 0.0, "site_moments_μB": {"Am": [4.64, -4.64], "O2": [0.04, -0.04]}, "with_spin_orbit": {"sizes_of_spin_moments_μB": {"Am": 4.42}}, "without_it_on_the_same_k_points": {"sizes_of_spin_moments_μB": {"Am": 4.64}}, "list_of_orders": [{"order": "spins opposed in 2/3 of the Am–Am pairs at 3.88 Å and 1/3 at 10.57 Å", "energy_meV_per_magnetic_atom": -23}, {"order": "the ground state's order (spins opposed in 2/3 of the Am–Am pairs at 3.88 Å and 2/3 at 10.57 Å)", "energy_meV_per_magnetic_atom": -23}, {"order": "spins opposed in none of the Am–Am pairs at 3.88 Å and all at 10.57 Å", "energy_meV_per_magnetic_atom": 0.0}, {"order": "parallel spins", "energy_meV_per_magnetic_atom": 0}]}, "structure": {"cell": {"a": 3.875, "c": 30.992}, "sites": [["Pa", "6c", 0, 0, 0.4326], ["Am", "3a", 0, 0, 0], ["O", "3b", 0, 0, 0.5], ["O", "6c", 0, 0, 0.0725], ["O", "6c", 0, 0, 0.222], ["O", "6c", 0, 0, 0.3581]], "relaxed_in": "r²SCAN", "starting_structure": "a guess, made by putting other elements into another crystal's structure, with its cell estimated from like compounds, by learned potentials and a fit to DFT's volumes"}, "ground_state": {"method": "r²SCAN", "program": "dft", "energy_above_hull_meV_per_atom": 21}, "notes_on_the_results": {"notes": ["By their coarse meshes of k-points, the list's energies can be several meV off.", "The magnetic order is undecided, since the states that were compared may fill their orbitals differently. The values are for the one that ends lowest. Spins are opposed in 2/3 of the Am–Am pairs at 3.88 Å. The spins form alternating (012) layers, 3.3 Å apart.", "This is the lowest state found from 14 collinear starts. The list's distances and energies, per Am, are from rougher runs with fewer k-points, on one structure close to the final one. With the two compared states relaxed and with the full k-points, this state lies 25 meV per Am below parallel spins. In the list, the states at 0.0 and 0 are metals.", "Parallel spins weren't found with it split alike, so the difference between the two isn't a coupling of spins alone."]}}